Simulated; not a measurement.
{"formula": "Y5AgGa2", "space_group": "I4/mcm", "property": "plasma frequency and Fermi velocity", "method": {"name": "r²SCAN", "program": "The DFT code and BoltzTraP2 26.3.1", "known_error": "In our tests on 28 metals, its plasma frequencies missed the measured ones by 13% in the median and were mostly too high, most of all in the magnets Fe and FeSn, at 1.7 and 2.6 times the measured."}, "notes": ["BoltzTraP2 interpolated the bands from 148 irreducible k-points. The sums over the Fermi surface are at 300 K, without spin–orbit coupling. The plasma frequency is Drude's, unscreened. All electrons are taken to have one mean free path λ, which isn't calculated. Correlations that make electrons heavier are left out.", "These are the figures of the magnetic order that is given, and can change much with that order."], "structure": {"cell": {"a": 7.564, "c": 14.698}, "sites": [["Y", "4c", 0, 0, 0], ["Y", "16l", 0.1701, 0.6701, 0.1449], ["Ag", "4a", 0, 0, 0.25], ["Ga", "8h", 0.3789, 0.8789, 0]], "relaxed_in": "r²SCAN", "starting_structure": "a calculated one from the Alexandria database"}, "values": {"plasma_frequency_eV": 1.34, "rms_fermi_velocity_1e5_m_per_s": 1.98, "resistivity_times_mean_free_path_1e-16_ohm_m2": 56.7, "lowest_plasma_frequency_eV": 1.25, "highest_plasma_frequency_eV": 1.38, "resistivity_times_mean_free_path_along_best_axis_1e-16_ohm_m2": 54.2, "resistivity_times_mean_free_path_along_worst_axis_1e-16_ohm_m2": 62.5}, "ground_state": {"method": "r²SCAN", "program": "dft", "energy_above_hull_meV_per_atom": null, "magnetic_order": "antiferromagnetic"}, "notes_on_the_results": {"notes": ["The plasma frequency is 1.38 eV in the ab plane and 1.25 along c, with a root mean square of 1.34. On their own k-mesh, these sums have 0.46 states per eV and atom at the Fermi level.", "The resistivity times λ is 54.2 × 10⁻¹⁶ Ω m² in the ab plane and 62.5 along c, with a harmonic mean of 56.7.", "The remaining notes are on the crystal's structure and ground state.", "The spin density's absolute value adds up to 1.21 μB per formula unit, and the moments within atomic spheres, without their signs, to 0.15. Before it's relaxed, this state lies 2.4 meV per atom below the one without spin, and 2.4 on a finer k-mesh. DFT often gives a metal weak moments that the real one lacks, so this one's may not be real.", "The energy above the hull has no value, since the competing phases weren't searched for spins that no one atom holds, which could lower them too. The crystal's state without spin lies at least 24 meV per atom above the hull, by our list of measured and predicted phases in the same method, and perhaps much more."]}, "run_times": {"this_property": ["r²SCAN single point with band energies, 3 runs (16 atoms, 245 k-points, spin-polarised): from 6.0 min (bands at 27 k-points) to 10 min (bands at 148 k-points) on 4 vCPUs (Intel Xeon), summing to 25 min.", "r²SCAN single point with band energies, 2 runs (16 atoms, 245 k-points, bands at 320 k-points, spin-polarised): 3.8 to 5.8 min each on 16 vCPUs (Intel Xeon).", "BoltzTraP2, band interpolation and Boltzmann transport, 3 runs (16 atoms, 22 bands): from 6 s (66 irreducible k-points) to 7 s (148 irreducible k-points) on 4 vCPUs (Intel Xeon), summing to 20 s.", "Together these used 4.2 vCPU-hours."]}}